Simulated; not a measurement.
{"formula": "TiOF2", "space_group": "P4/mmm", "property": "Bader charges", "method": {"name": "r²SCAN, with Bader's analysis of the density", "program": "our DFT code", "known_error": "In our tests on over 100 crystals, our DFT code's and VASP's mean charges of an element differed by 0.01 e in the median, and by about 0.3 e at most, in perchlorates, where our DFT code's match a calculation with all the electrons."}, "notes": ["A Bader charge is not an oxidation state: in a salt it's usually smaller, and in an alloy it also counts how the atoms share the space.", "Our own script averages the atoms' charges, and gives any maximum of the density on a bond between two like atoms of a non-metal or metalloid to those atoms.", "The remaining notes are on the crystal's structure and ground state.", "The gap of a halide in r²SCAN is typically 25 to 35% too narrow, by our tests."], "values": {"mean_charges_e": {"Ti": 2.47, "O": -1.05, "F": -0.71}, "mean_basin_volumes_Å3": {"Ti": 6.8, "O": 16.2, "F": 14.7}}, "structure": {"cell": {"a": 3.904, "c": 3.664}, "sites": [["Ti", "1a", 0, 0, 0], ["O", "1b", 0, 0, 0.5], ["F", "2f", 0, 0.5, 0]], "relaxed_in": "r²SCAN", "starting_structure": "a calculated one from the Materials Project"}, "ground_state": {"method": "r²SCAN", "program": "our DFT code", "energy_above_hull_meV_per_atom": 109, "magnetic_order": "none"}, "notes_on_the_results": {"notes": ["The basins leave out 6% of the cell, where the density is under 0.001 electrons per bohr³.", "The remaining notes are on the crystal's structure and ground state.", "The crystal lies 109 meV per atom above another structure of this formula, one from our own calculations in space group P3_121."]}, "run_times": {"this_property": ["Our DFT code, r²SCAN single point with Bader charges (4 atoms, 640 k-points): 5 s on 4 vCPUs (Intel Xeon)."]}}